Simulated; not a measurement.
{"formula": "La2AgIn3", "space_group": "Pmm2", "property": "Bader charges", "method": {"name": "r²SCAN, with Bader's analysis of the density", "program": "our DFT code", "known_error": "In our tests on over 100 crystals, our DFT code's and VASP's mean charges of an element differed by 0.01 e in the median, and by about 0.3 e at most, in perchlorates, where our DFT code's match a calculation with all the electrons."}, "notes": ["Sites are numbered by element in the order of the structure's list, and are given only where an element's atoms differ by 0.05 e or more.", "A Bader charge is not an oxidation state: in a salt it's usually smaller, and in an alloy it also counts how the atoms share the space.", "Our own script averages the atoms' charges, and gives any maximum of the density on a bond between two like atoms of a non-metal or metalloid to those atoms.", "Electrons between the atoms, as in an electride, count as an atom's unless the density has a maximum there."], "caution": "The crystal's structure or ground state is in some doubt; see the notes after the results.", "structure": {"cell": {"a": 3.906, "b": 4.948, "c": 8.568}, "sites": [["La", "1a", 0, 0, 0], ["La", "1b", 0, 0.5, 0.4958], ["Ag", "1c", 0.5, 0, 0.3271], ["In", "1c", 0.5, 0, 0.6552], ["In", "1d", 0.5, 0.5, 0.1725], ["In", "1d", 0.5, 0.5, 0.8335]], "relaxed_in": "r²SCAN", "starting_structure": "a calculated one from the Alexandria database"}, "values": {"mean_charges_e": {"La": 1.36, "Ag": -0.76, "In": -0.66}, "charges_of_unlike_sites_e": {"In1": -0.64, "In2": -0.62, "In3": -0.72}, "mean_basin_volumes_Å3": {"La": 25.1, "Ag": 26.7, "In": 29.6}}, "ground_state": {"method": "r²SCAN", "program": "our DFT code", "energy_above_hull_meV_per_atom": 26, "magnetic_order": "ferromagnetic", "kind_of_order_is_decided_in_this_method": false}, "notes_on_the_results": {"notes": ["The remaining notes are on the crystal's structure and ground state.", "The crystal lies 26 meV per atom above another structure of this formula, one from our own calculations in space group P3m1.", "The magnetic order is undecided, since a rougher run with opposed spins, which are slight within the atomic spheres, ended near or below parallel spins and wasn't followed up. DFT often gives a metal weak moments that the real one lacks, so this one's may not be real."]}, "run_times": {"this_property": ["Our DFT code, r²SCAN single point with Bader charges (6 atoms, 504 k-points, spin-polarised): 4.9 min on 4 vCPUs (Intel Xeon)."]}}